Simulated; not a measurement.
{"formula": "BaCa2LaIn4", "space_group": "R-3m", "property": "Bader charges", "method": {"name": "r²SCAN, with Bader's analysis of the density", "program": "our DFT code", "known_error": "In our tests on over 100 crystals, our DFT code's and VASP's mean charges of an element differed by 0.01 e in the median, and by about 0.3 e at most, in perchlorates, where our DFT code's match a calculation with all the electrons."}, "notes": ["Sites are numbered by element in the order of the structure's list, and are given only where an element's atoms differ by 0.05 e or more.", "A Bader charge is not an oxidation state: in a salt it's usually smaller, and in an alloy it also counts how the atoms share the space.", "Our own script averages the atoms' charges, and gives any maximum of the density on a bond between two like atoms of a non-metal or metalloid to those atoms.", "Electrons between the atoms, as in an electride, count as an atom's unless the density has a maximum there."], "structure": {"cell": {"a": 5.609, "c": 27.865}, "sites": [["Ba", "3a", 0, 0, 0], ["Ca", "6c", 0, 0, 0.2495], ["La", "3b", 0, 0, 0.5], ["In", "6c", 0, 0, 0.1262], ["In", "6c", 0, 0, 0.3813]], "relaxed_in": "r²SCAN", "starting_structure": "a calculated one from the Alexandria database"}, "values": {"mean_charges_e": {"Ba": 1.05, "Ca": 1.33, "La": 1.23, "In": -1.23}, "charges_of_unlike_sites_e": {"In1": -1.19, "In2": -1.27}, "mean_basin_volumes_Å3": {"Ba": 28.8, "Ca": 16.4, "La": 26.9, "In": 41.1}}, "ground_state": {"method": "r²SCAN", "program": "our DFT code", "energy_above_hull_meV_per_atom": 38, "magnetic_order": "none"}, "run_times": {"this_property": ["Our DFT code, r²SCAN single point with Bader charges (8 atoms, 392 k-points): 19 s on 4 vCPUs (AMD EPYC)."]}}